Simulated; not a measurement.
{"formula": "Ba2Ga3Si", "space_group": "Fmmm", "property": "optical response and colour of a metal", "method": {"name": "r²SCAN", "program": "dft", "known_error": "In our tests on 21 metals, its reflectance near 633 nm missed the measured one by 4 percentage points in the median, but by 19 to 28 in copper, TiN and AuAl₂, and in an earlier test by 38 in VN."}, "notes": ["The spectrum is that of independent particles, without local fields or spin–orbit coupling. The free electrons' damping isn't calculated, but taken as 0.1 eV. The transitions between bands are smeared by 0.1 eV, and their lifetimes, which would smooth peaks and dips, are left out.", "A reflectance is a flat surface's at normal incidence, and the colour is that of its mirror reflection in daylight. They and ε are means over polarisations. The film is free-standing and has that mean ε, and the sunlight is AM1.5G. The sphere is far smaller than the wavelength, and a value for a range is a mean over photon energy. The dip is the lowest clear local minimum from 390 to 750 nm, and its place is only rough.", "The lowest plasmon is taken as the first energy at which ε₁ rises through zero with an ε₂ under 2, or under 5 if that zero is sharp. The strongest peak of energy loss can lie far higher. Over 8 eV ε₁ often grazes zero, so the plasmon can be many eV wide, and another zero could have counted. Its energy hasn't been tested against measurement."], "values": {"unscreened_plasma_energy_of_free_electrons_eV": 1.86, "least_unscreened_plasma_energy_over_polarisations_eV": 1.46, "polarisation_of_plasmon_and_onset": "along a", "lowest_plasmon_eV": 10.91, "interband_onset_eV": null, "reflectance_percent": {"450 nm": 40, "550 nm": 40, "633 nm": 45, "650 nm": 45}, "permittivity_at_633_nm": {"ε1": 4.3, "ε2": 16}, "dip_in_reflectance": {"wavelength_nm": 510, "reflectance_percent": 38}, "interband_ε2": {"0.5 eV": 17, "0.75 eV": 6.9, "1 eV": 8.8, "1.25 eV": 14, "1.5 eV": 18, "2 eV": 16, "3 eV": 15, "5 eV": 8.5}, "colour_CIELAB": {"L*": 70, "a*": 5, "b*": 1, "C*": 5}, "sunlight_absorbed_by_an_opaque_piece_percent": 58, "daylight_through_a_10_nm_film_percent": 34, "width_of_hyperbolic_range_eV": 0.0, "absorption_of_a_small_sphere_in_water_um2_per_um3": {"400 to 700 nm": 12, "700 to 1350 nm": 4.4}, "mean_interband_ε2_from_800_to_2500_nm": 11}, "structure": {"cell": {"a": 8.672, "b": 10.271, "c": 15.012}, "sites": [["Ba", "8f", 0.25, 0.25, 0.25], ["Ba", "8h", 0, 0.2436, 0], ["Ga", "8i", 0, 0, 0.3325], ["Ga", "16n", 0.2496, 0, 0.084], ["Si", "8i", 0, 0, 0.1673]], "relaxed_in": "r²SCAN", "starting_structure": "a calculated one from the Open Quantum Materials Database"}, "ground_state": {"method": "r²SCAN", "program": "dft", "energy_above_hull_meV_per_atom": 0, "magnetic_order": "none"}, "notes_on_the_results": {"notes": ["The free electrons' plasma energy is 1.86 eV (2.1 along a, 1.5 along b and 2.0 along c). The plasmon is given for light polarised along a, where the crystal conducts best. That polarisation's ε₁ first rises through zero at 0.62 eV, but with an ε₂ of 11 that is too damped to count as a plasmon. The lowest zero that is sharp, or has little loss, is the plasmon at 10.91 eV.", "Up to 8 eV, the mean ε₂ of the transitions between bands has local peaks of 18 at 1.7 eV and 15 at 3.0 eV. For light polarised along a, the ε₂ of the transitions between bands is already over 1 at 0.3 eV, the lowest energy that is looked at, so no onset is given. A clear window, in which it stays under 1 just above the plasmon, is looked for only where the plasmon lies under 5 eV.", "At 633 nm, by axis, ε is 4.1 + 21i along a, 6.6 + 6.6i along b and 2.2 + 21i along c. Depending on the polarisation, it reflects 52% along a, 29% along b and 53% along c, a contrast of 24 points.", "Between 0.5 and 5 eV, a small sphere of it in water absorbs with its most prominent peak at 0.63 eV, where its cross-section for each volume is 7.0 μm² per μm³ and ε is −2.1 + 6.1i for the polarisation that absorbs most. By 5 eV that cross-section has risen further, to 76. The sphere's plasmon needs ε₁ near −3.5 and a small ε₂.", "From 3.04 eV to 5.04 eV, ε₁ is negative for one polarisation and positive for another, and that is the widest of several such stretches. But to count as hyperbolic it has to be larger in size than ε₂ in both, and no such range is 0.05 eV wide. Within that stretch it comes nearest at 4.24 eV, where ε is −4.3 + 8.2i along a, 6.6 + 10i along b and −3.9 + 8.1i along c."]}, "run_times": {"this_property": ["r²SCAN single point with independent-particle optics (12 atoms, 189 k-points, 111 empty bands, k·p interpolation between the k-points): 46 min on 4 vCPUs (AMD EPYC)."]}}